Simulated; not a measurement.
{"series": "SiClF* → SiF* + Cl*, on the clean faces of conductors", "what_changes": "the face", "about": "These values are gathered from the members' own records, and the series may have further members that aren't given here. A pair of members is compared in the methods that have both. The methods disagree on it if two put it in opposite orders, each by more than any stated margin, and it's otherwise too close to tell if one is within that margin. Signs are counted likewise. A percentage is null where the mean size is within the margin. Agreement between methods doesn't show that they're right.", "quantities": [{"quantity": "the reaction's energy, in eV", "methods_and_checks": ["Plane-wave PAW DFT. rev-vdW-DF2 made the structures and vibrations, from starts that learned potentials proposed, and r²SCAN+rVV10, optB88-vdW and RPBE are single points on those structures. optB88-vdW is close kin to rev-vdW-DF2, so their agreement shows little, and RPBE has no dispersion, so it binds large fragments too weakly. A star marks what is adsorbed. Each fragment is alone in its cell on a clean face, where a film that grows is crowded and rough. Energies are electronic, with no zero-point energy unless they say so. Against 9 binding energies of H, O and small molecules on Ru, Rh and Ir, derived from measurements, the mean absolute error was 0.33 eV (29% of the mean size) in rev-vdW-DF2, 0.49 (43%) in r²SCAN+rVV10, 0.33 (29%) in optB88-vdW and 0.29 (25%) in RPBE. In rev-vdW-DF2, all of them were too strong. RPBE's error is mostly that of NH₃ and two alkanes, which it binds too weakly or not at all. In rev-vdW-DF2, 7 differences between them of over 0.2 eV (0.61 on average) were 25% off, and 100% had the right sign. So rev-vdW-DF2 missed our pass mark (0.2 eV and 25%, with differences under 50% off and 85% right in sign). Trends between faces are barely tested. No measured case had a halogen, a precursor or a large ligand, or was on Mo or a compound."], "members": [{"member": "C49-TiSi₂(021)", "rev-vdW-DF2": -0.6, "r²SCAN+rVV10": -0.59, "optB88-vdW": -0.48, "RPBE": -0.39}, {"member": "C54-TiSi₂(111)", "rev-vdW-DF2": 0.23, "r²SCAN+rVV10": 0.3, "optB88-vdW": 0.33, "RPBE": 0.35}, {"member": "C54-TiSi₂(131)", "rev-vdW-DF2": -0.4, "r²SCAN+rVV10": -0.36, "optB88-vdW": -0.45, "RPBE": -0.51}, {"member": "CoSi(100)", "rev-vdW-DF2": 0.17, "r²SCAN+rVV10": 0.16, "optB88-vdW": 0.19, "RPBE": 0.12}, {"member": "CoSi₂(110)", "rev-vdW-DF2": -0.4, "r²SCAN+rVV10": -0.6, "optB88-vdW": -0.25, "RPBE": -0.34}, {"member": "CoSi₂(111)", "rev-vdW-DF2": 0.09, "r²SCAN+rVV10": -0.16, "optB88-vdW": 0.26, "RPBE": 0.04}, {"member": "CsCl-type RuSi(110)", "rev-vdW-DF2": 0.48, "r²SCAN+rVV10": 0.51, "optB88-vdW": 0.56, "RPBE": 0.65}, {"member": "HfSi(210)", "rev-vdW-DF2": -0.07, "r²SCAN+rVV10": 0.03, "optB88-vdW": -0.16, "RPBE": -0.02}, {"member": "IrSi(011)", "rev-vdW-DF2": 0.04, "r²SCAN+rVV10": 0.06, "optB88-vdW": 0.08, "RPBE": -0.12}, {"member": "MnP-type RhSi(011)", "rev-vdW-DF2": 0.03, "r²SCAN+rVV10": 0.08, "optB88-vdW": 0.02, "RPBE": -0.17}, {"member": "Mo₃Si(110)", "rev-vdW-DF2": 0.1, "r²SCAN+rVV10": 0.09, "optB88-vdW": 0.14, "RPBE": 0.08}, {"member": "Mo₅Si₃(110)", "rev-vdW-DF2": -0.25, "r²SCAN+rVV10": -0.25, "optB88-vdW": -0.21, "RPBE": -0.08}, {"member": "NbSi₂(10-12)", "rev-vdW-DF2": -0.79, "r²SCAN+rVV10": -0.85, "optB88-vdW": -0.65, "RPBE": -0.62}, {"member": "NiSi(010)", "rev-vdW-DF2": -0.3, "r²SCAN+rVV10": -0.27, "optB88-vdW": -0.27, "RPBE": -0.35}, {"member": "NiSi(111)", "rev-vdW-DF2": -0.73, "r²SCAN+rVV10": -0.94, "optB88-vdW": -0.63, "RPBE": -0.69}, {"member": "NiSi₂(111)", "rev-vdW-DF2": -0.1, "r²SCAN+rVV10": -0.13, "optB88-vdW": -0.08, "RPBE": -0.05}, {"member": "PtSi(011)", "rev-vdW-DF2": -0.38, "r²SCAN+rVV10": -0.48, "optB88-vdW": -0.33, "RPBE": -0.38}, {"member": "TaSi₂(10-12)", "rev-vdW-DF2": -0.62, "r²SCAN+rVV10": -0.71, "optB88-vdW": -0.49, "RPBE": -0.4}, {"member": "Ti₅Si₃(0001)", "note": "SiClF* has no spin in r²SCAN+rVV10, which would make the slab a stronger magnet. Its energy includes rev-vdW-DF2's change with spin less the clean slab's, of -0.01 eV. SiClF* had the program's warning on its electronic state: unconfirmed state. Cl* has no spin in r²SCAN+rVV10, which would make the slab a stronger magnet. Its energy includes rev-vdW-DF2's change with spin less the clean slab's, of -0.03 eV. Cl* had the program's warning on its electronic state: unconfirmed state. SiF* has no spin in r²SCAN+rVV10, which would make the slab a stronger magnet. Its energy includes rev-vdW-DF2's change with spin less the clean slab's, of -0.02 eV. SiF* had the program's warning on its electronic state: unconfirmed state.", "rev-vdW-DF2": -0.88, "r²SCAN+rVV10": -0.94, "optB88-vdW": -0.83, "RPBE": -0.82}, {"member": "ZrSi₂(021)", "rev-vdW-DF2": -0.76, "r²SCAN+rVV10": -0.76, "optB88-vdW": -0.66, "RPBE": -0.6}, {"member": "hexagonal MoSi₂(10-11)", "rev-vdW-DF2": -0.35, "optB88-vdW": -0.24, "RPBE": -0.2}, {"member": "tetragonal MoSi₂(110)", "rev-vdW-DF2": -0.18, "r²SCAN+rVV10": -0.13, "optB88-vdW": -0.21, "RPBE": -0.21}, {"member": "tetragonal MoSi₂(112)", "note": "SiF* moves distant atoms of the slab by up to 0.43 Å, so its energy may include a change of the face itself.", "rev-vdW-DF2": -0.19, "r²SCAN+rVV10": -0.21, "optB88-vdW": -0.1, "RPBE": -0.26}, {"member": "tetragonal WSi₂(112)", "note": "SiF* moves distant atoms of the slab by up to 0.41 Å, so its energy may include a change of the face itself.", "rev-vdW-DF2": -0.16, "r²SCAN+rVV10": -0.21, "optB88-vdW": -0.07, "RPBE": -0.23}, {"member": "δ-Ni₂Si(100)", "rev-vdW-DF2": -0.07, "r²SCAN+rVV10": 0.11, "optB88-vdW": -0.09, "RPBE": -0.22}]}, {"quantity": "the barrier, as the rise from the reactants to the highest of them, the top and the products, in eV", "methods_and_checks": ["Plane-wave PAW DFT. rev-vdW-DF2 made the structures and vibrations, from starts that learned potentials proposed, and r²SCAN+rVV10, optB88-vdW and RPBE are single points on those structures. optB88-vdW is close kin to rev-vdW-DF2, so their agreement shows little, and RPBE has no dispersion, so it binds large fragments too weakly. A star marks what is adsorbed. Each fragment is alone in its cell on a clean face, where a film that grows is crowded and rough. Energies are electronic, with no zero-point energy unless they say so. Against 15 barriers of small molecules on Ru, Rh, Ir and NiAl, derived from measurements (three are those of functionals that match molecular beams, one of them RPBE), the mean absolute error was 0.41 eV (46% of the mean size) in rev-vdW-DF2, 0.50 (55%) in r²SCAN+rVV10, 0.35 (39%) in optB88-vdW and 0.16 (18%) in RPBE. On average rev-vdW-DF2 put the 7 from the gas 0.56 eV (77%) too low, the 5 splittings on the surface 0.29 eV (31%) too low and the 3 recombinations 0.28 eV (22%) too high. In rev-vdW-DF2, 29 differences between them of over 0.2 eV (0.87 on average) were 58% off, and 86% had the right sign. So rev-vdW-DF2 missed our pass mark (0.2 eV and 25%, with differences under 50% off and 85% right in sign). RPBE met it. Trends between faces are barely tested. No measured case had a halogen, a precursor or a large ligand, or was on Mo or a silicide."], "members": [{"member": "C49-TiSi₂(021)", "rev-vdW-DF2": 0.5, "r²SCAN+rVV10": 0.72, "optB88-vdW": 0.56, "RPBE": 0.83}, {"member": "C54-TiSi₂(111)", "note": "On a rigid slab the saddle has no imaginary mode, so its lowest one is left out of the rates. The top moves an atom of the slab by 1.18 Å, so it doesn't simply lie on the face as that was cut.", "rev-vdW-DF2": 0.5, "r²SCAN+rVV10": 0.61, "optB88-vdW": 0.55, "RPBE": 0.75}, {"member": "C54-TiSi₂(131)", "note": "In DFT a rough band between a minimum of the reactants and one of the products showed no saddle above both, so the top is the highest minimum on it.", "rev-vdW-DF2": 0.02, "r²SCAN+rVV10": 0.02, "optB88-vdW": 0.01, "RPBE": 0.01}, {"member": "CoSi(100)", "note": "On a rigid slab the saddle has no imaginary mode, so its lowest one is left out of the rates.", "rev-vdW-DF2": 0.36, "r²SCAN+rVV10": 0.39, "optB88-vdW": 0.38, "RPBE": 0.36}, {"member": "CoSi₂(110)", "rev-vdW-DF2": 0.35, "r²SCAN+rVV10": 0.33, "optB88-vdW": 0.48, "RPBE": 0.38}, {"member": "CoSi₂(111)", "rev-vdW-DF2": 0.8, "r²SCAN+rVV10": 0.9, "optB88-vdW": 0.83, "RPBE": 0.9}, {"member": "CsCl-type RuSi(110)", "rev-vdW-DF2": 0.6, "r²SCAN+rVV10": 0.64, "optB88-vdW": 0.64, "RPBE": 0.75}, {"member": "HfSi(210)", "rev-vdW-DF2": 0.18, "r²SCAN+rVV10": 0.21, "optB88-vdW": 0.16, "RPBE": 0.18}, {"member": "IrSi(011)", "r²SCAN+rVV10": 0.51, "optB88-vdW": 0.46, "RPBE": 0.41}, {"member": "MnP-type RhSi(011)", "rev-vdW-DF2": 0.35, "r²SCAN+rVV10": 0.4, "optB88-vdW": 0.37, "RPBE": 0.33}, {"member": "Mo₃Si(110)", "r²SCAN+rVV10": 0.46, "optB88-vdW": 0.46, "RPBE": 0.32}, {"member": "Mo₅Si₃(110)", "rev-vdW-DF2": 0.82, "r²SCAN+rVV10": 0.94, "optB88-vdW": 0.86, "RPBE": 0.99}, {"member": "NbSi₂(10-12)", "rev-vdW-DF2": 0.2, "r²SCAN+rVV10": 0.27, "optB88-vdW": 0.3, "RPBE": 0.28}, {"member": "NiSi(010)", "note": "The top moves an atom of the slab by 1.36 Å, so it doesn't simply lie on the face as that was cut.", "rev-vdW-DF2": 0.41, "r²SCAN+rVV10": 0.53, "optB88-vdW": 0.41, "RPBE": 0.43}, {"member": "NiSi(111)", "note": "On the lowest proposed path DFT found no saddle, and its start relaxed straight to the products.", "rev-vdW-DF2": 0.24, "r²SCAN+rVV10": 0.18, "optB88-vdW": 0.3, "RPBE": 0.43}, {"member": "NiSi₂(111)", "rev-vdW-DF2": 0.25, "r²SCAN+rVV10": 0.29, "optB88-vdW": 0.29, "RPBE": 0.32}, {"member": "PtSi(011)", "rev-vdW-DF2": 0.43, "r²SCAN+rVV10": 0.5, "optB88-vdW": 0.47, "RPBE": 0.49}, {"member": "TaSi₂(10-12)", "note": "The saddle's mode hardly changes the reacting Si–Cl distance, so it's mainly another motion, such as a turn, a slide or an approach to the slab.", "rev-vdW-DF2": 0.29, "r²SCAN+rVV10": 0.27, "optB88-vdW": 0.33, "RPBE": 0.32}, {"member": "Ti₅Si₃(0001)", "note": "SiClF* has no spin in r²SCAN+rVV10, which would make the slab a stronger magnet. Its energy includes rev-vdW-DF2's change with spin less the clean slab's, of -0.01 eV. SiClF* had the program's warning on its electronic state: unconfirmed state. Cl* has no spin in r²SCAN+rVV10, which would make the slab a stronger magnet. Its energy includes rev-vdW-DF2's change with spin less the clean slab's, of -0.03 eV. Cl* had the program's warning on its electronic state: unconfirmed state. SiF* has no spin in r²SCAN+rVV10, which would make the slab a stronger magnet. Its energy includes rev-vdW-DF2's change with spin less the clean slab's, of -0.02 eV. SiF* had the program's warning on its electronic state: unconfirmed state. The top has no spin in r²SCAN+rVV10, which would make the slab a stronger magnet. Its energy includes rev-vdW-DF2's change with spin less the clean slab's, of -0.01 eV. The top had the program's warning on its electronic state: unconfirmed state. ", "rev-vdW-DF2": 0.49, "r²SCAN+rVV10": 0.53, "optB88-vdW": 0.48, "RPBE": 0.37}, {"member": "ZrSi₂(021)", "note": "The saddle's mode hardly changes the reacting Si–Cl distance, so it's mainly another motion, such as a turn, a slide or an approach to the slab. ", "rev-vdW-DF2": 0.25, "r²SCAN+rVV10": 0.37, "optB88-vdW": 0.3, "RPBE": 0.38}, {"member": "hexagonal MoSi₂(10-11)", "note": "The top moves an atom of the slab by 0.84 Å, so it doesn't simply lie on the face as that was cut.", "r²SCAN+rVV10": 0.46, "optB88-vdW": 0.48, "RPBE": 0.53}, {"member": "tetragonal MoSi₂(110)", "rev-vdW-DF2": 0.16, "r²SCAN+rVV10": 0.2, "optB88-vdW": 0.15, "RPBE": 0.19}, {"member": "tetragonal MoSi₂(112)", "note": "SiF* moves distant atoms of the slab by up to 0.43 Å, so its energy may include a change of the face itself.", "rev-vdW-DF2": 0.31, "r²SCAN+rVV10": 0.38, "optB88-vdW": 0.34, "RPBE": 0.34}, {"member": "tetragonal WSi₂(112)", "note": "SiF* moves distant atoms of the slab by up to 0.41 Å, so its energy may include a change of the face itself.", "rev-vdW-DF2": 0.3, "r²SCAN+rVV10": 0.37, "optB88-vdW": 0.34, "RPBE": 0.34}, {"member": "δ-Ni₂Si(100)", "rev-vdW-DF2": 0.15, "r²SCAN+rVV10": 0.24, "optB88-vdW": 0.14, "RPBE": 0.17}]}]}